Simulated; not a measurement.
{"formula": "Sr5H(PO4)3", "space_group": "P6_3/m", "property": "spin–orbit splittings at the band edges", "method": {"name": "r²SCAN with spin–orbit coupling", "program": "dft", "known_error": "In our tests on 11 semiconductors with no atom heavier than tellurium, r²SCAN's split-off energies were typically 5% under the measured ones (in Carrier and Wei, arXiv:cond-mat/0403409), while its gaps are usually too narrow, and its spin splittings have had only one test against measurement (Sakano et al., arXiv:1205.3005)."}, "notes": ["The bands, and so the gap, were made self-consistent with spin–orbit coupling, with no atom moved.", "The crystal has an inversion, which with time reversal keeps every level twofold, so no band's spins are split.", "The remaining notes are on the crystal's structure and ground state.", "The gap in r²SCAN is typically 20 to 30% too narrow, by our tests."], "values": {"r²SCAN_gap_without_the_coupling_eV": 4.92, "r²SCAN_gap_with_the_coupling_eV": 4.92, "valence_top_at": "K", "conduction_bottom_at": "Γ", "valence_spin_splitting_meV": 0, "valence_spin_splitting_coefficient_α_eV_Å": 0, "conduction_spin_splitting_meV": 0, "conduction_spin_splitting_coefficient_α_eV_Å": 0}, "structure": {"cell": {"a": 9.733, "c": 7.292}, "sites": [["Sr", "4f", "1/3", "2/3", 0.0001], ["Sr", "6h", 0.255, 0.0142, 0.25], ["H", "2a", 0, 0, 0.25], ["P", "6h", 0.0324, 0.6321, 0.25], ["O", "6h", 0.1197, 0.5361, 0.25], ["O", "6h", 0.4802, 0.3312, 0.25], ["O", "12i", 0.0849, 0.7396, 0.0787]], "relaxed_in": "r²SCAN", "starting_structure": "a guess, made by putting other elements into another crystal's structure, and relaxing or resizing it with learned potentials"}, "ground_state": {"method": "r²SCAN", "program": "dft", "energy_above_hull_meV_per_atom": 0, "magnetic_order": "none"}, "notes_on_the_results": {"notes": ["Without the coupling, neither edge is a threefold level that lies clear of the other bands, so no split-off energy is given."]}, "run_times": {"this_property": ["r²SCAN+SOC single point with band energies (42 atoms, 36 k-points, with a search for the band edges over many further k-points): 45 s on 16 vCPUs (Intel Xeon)."]}}